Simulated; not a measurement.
{"formula": "Ti3GeO8", "space_group": "C222", "property": "point defect", "of": {"defect": "interstitial O"}, "method": {"name": "r²SCAN supercell at one k-point, searched from several starting structures in PBEsol, relaxed in VASP, given its energies by single points in our DFT code, corrected for its size, and set against HSE06's band edges", "program": "VASP 6.6.1 for the supercells' structures, with our DFT code for their energies, our DFT code for the band edges and the permittivity, and pydefect 0.10.1 for the correction", "known_error": "This sort of defect wasn't checked systematically, but donors' levels deeper than 0.1 eV were 0.4 eV from measured ones on average, and anion vacancies' 0.6 eV; formation energies were 0.5 eV off for Schottky and Frenkel pairs, nearly all in halides, and a like calculation of neutral oxygen vacancies was 0.8 eV off. All those tests but the oxygen vacancies' had VASP's energies for the supercells, and not our DFT code's. The cells weren't relaxed again in our DFT code, which would usually change the energies only slightly."}, "notes": ["The remaining notes are on the crystal's structure and ground state.", "The gap in r²SCAN is typically 20 to 30% too narrow, by our tests."], "caution": "Some of these results are doubtful; see the notes after them.", "values": {"host_band_gap_eV": 3.96, "stable_charges": [3, 2, 0, -2], "further_charges_may_be_stable": true, "transition_levels": [{"charges": "+3/+2", "above_valence_band_eV": 0.8, "below_conduction_band_eV": 3.16}, {"charges": "+2/0", "above_valence_band_eV": 1.21, "below_conduction_band_eV": 2.75}, {"charges": "0/-2", "above_valence_band_eV": 2.69, "below_conduction_band_eV": 1.27}], "formation_energy_with_fermi_level_at_valence_band_top_eV": {"+4": 0.26, "+3": -0.55, "+2": 0.25, "+1": 1.72, "0": 2.67, "-1": 5.45, "-2": 8.05}, "formation_energy_with_fermi_level_in_mid_gap_eV": 2.67, "growth_for_these_energies": {"favours_the_defect": "most", "chemical_potentials_from_elements_at_0_K_eV": {"O": -1.1}, "in_equilibrium_with": ["the phases into which the crystal would decompose, in its place", "O₂ gas at 1000 K and 1 bar"]}, "opposite_growth": {"chemical_potentials_from_elements_at_0_K_eV": {"O": -2.73}, "in_equilibrium_with": ["the phases into which the crystal would decompose, in its place", "elemental Ge", "solid GeO₂ from the Materials Project"], "adds_to_formation_energy_eV": 1.63}, "unpaired_electrons": {"+3": 1, "+2": 0, "0": 0, "-2": 0}}, "structure": {"cell": {"a": 5.296, "b": 9.565, "c": 5.297}, "sites": [["Ti", "2a", 0, 0, 0], ["Ti", "4k", 0.25, 0.25, 0.7498], ["Ge", "2c", 0.5, 0, 0.5], ["O", "4g", 0, 0.2047, 0], ["O", "4h", 0, 0.301, 0.5], ["O", "8l", 0.2472, 0.4593, 0.7456]], "relaxed_in": "r²SCAN", "starting_structure": "a calculated one from the Alexandria database"}, "ground_state": {"method": "r²SCAN", "program": "our DFT code", "energy_above_hull_meV_per_atom": 30, "magnetic_order": "none"}, "notes_on_the_results": {"notes": ["Charges from +4 to −2 were calculated, in a supercell of 72 atoms whose images lie 9.6 Å apart. There, at one mean-value k-point, away from Γ, VASP relaxed a range of defect structures with PBEsol, and then, with r²SCAN, the best at each charge that the defect held. A relaxation stops, often at its first step in the second functional, once it is predicted to gain under 4 meV more in the first or 8 meV in the second, and that gain is counted. One that runs out of steps may have up to 50 meV left. The size correction (after Kumagai and Oba) uses a static permittivity of 21 to 34 by axis.", "Aligned by the mean electrostatic potential, HSE06's valence-band top lies 0.69 eV below r²SCAN's, and its conduction-band bottom 0.50 eV above r²SCAN's, whose gap is 2.77 eV with the supercell's settings. Unless it is said below, a deep level stays put while those edges move, so its depth changes by that edge's shift.", "The formation energies and levels are from single points in our DFT code with r²SCAN, at the same k-point, on the structures that VASP relaxed: the perfect cell's and the defect's at charges of +4, +3, +2, +1, 0, −1 and −2, and also as the trapped hole distorts it. The elements' energies are our DFT code's too, as the chemical potentials are. The structures, the spins, the orbitals that decide which states count and the relaxation that follows a capture are VASP's. So are r²SCAN's own gap and band edges above, and the energy by which the perfect crystal traps a carrier, which therefore compares only roughly with the energies here. The further structures were compared by VASP's energies too.", "The level (+2/0) takes more than one electron at once (negative U), and there the charge +1 lies 0.25 eV higher. The level (0/−2) takes more than one electron at once, but there the charge −1 lies 0.09 eV higher, so near that a negative U isn't shown.", "At a charge of −2, it has 3 Ti at 1.98 to 2.04 Å and 3 O at 2.15 to 2.42 Å, and one O atom has moved 1.1 Å away from it. At a charge of 0, it has 1 O at 1.49 Å, and one O atom has moved 0.7 Å away from it. At a charge of +2, it has 2 O at 1.49 Å. At a charge of +3, with one unpaired electron and 65% of the atoms' spin on three O, it has 2 O at 1.40 Å.", "These energies put the crystal 30 meV per atom above its competing phases of other formulas, which is within the functional's error, so it is taken as level with them, which narrows the chemical potentials' range or fixes them. From its element at 0 K, whatever else that would form, it costs 1.10 eV less.", "At a charge of +2 the defect can capture an electron from the conduction-band bottom, which frees 2.50 eV. Its luminescence isn't settled, since with the atoms held the charge of +1 didn't stay on the defect, so these numbers are only for information. The atoms then move, and give 2.35 eV to phonons, so the emission peaks at 0.15 eV. Of that relaxation, 0.20 eV is the correction for the cell's size, mostly for the ions' polarisation beyond it. The motion and its forces are only those within the cell. By the forces that set off that motion, the phonons' mean energy is 9 meV, and so the Huang–Rhys factor is 248. That makes the band 0.35 eV wide at half its height in the cold, and 0.83 eV at 300 K. The two states' parabolas cross 0.00 eV up, which is the classical barrier to capture without light. Any error in HSE06's gap passes into these energies. This capture is at the level (+2/+1), 1.46 eV above the valence-band top and 2.50 eV below the conduction-band bottom. That isn't among the levels above, since the state at a charge of +1 misses being stable by 0.25 eV where it comes nearest. In that state, with one unpaired electron and 71% of the atoms' spin on two O, it has 1 O at 1.43 Å. Stiff modes rule the phonons' mean energy, so the Huang–Rhys factor is a lower bound. By these energies so much of what the capture frees goes to phonons that it would hardly give light, so its peak and width are only for information. In our tests in GaN, this method's emission peaks were 0.15 to 0.9 eV too low.", "Its structures include those of a second search, for the crystal's doping limits, which chooses its own starting structures and charges. The best structure at a charge of −2 came from the search for a trapped hole, one of whose distortions stays when the hole is taken out. That search was then made again. Each of those new best structures, as PBEsol had it, was also relaxed at the charges beside its own, which gave a new or lower structure at charges of 0 and −1. Such a structure was kept in place of the first search's only if r²SCAN put it over 0.05 eV lower, both with and without the size correction and the band edges' moves.", "O₂ is taken as no richer than at 1000 K and 1 bar, and all else is at 0 K. With the Fermi level less than 0.18 eV above the valence-band top its energy is below zero, so it would form until it had pushed the Fermi level back.", "By this method, the last hole at a charge of +3 is bound hardly more deeply, if at all, than one that traps itself in the perfect crystal, which gains 0.54 eV with its self-interaction avoided. So it may belong or pass to the host, and that charge may not be stable. Each charge's spin was chosen at a k-point that splits degenerate levels, and in PBEsol unless another came close there, so a higher one may be the true one. Only its likeliest places were calculated, so a lower one may have been missed. Only the nearest neighbours are listed, so longer bonds may be left out. In such a compound of Ti, HSE06's gap may be too wide as well as too narrow, and the levels' depths err with it. The edges' error also passes into the formation energies of charged states, and of those with a shallow or localised carrier."]}, "run_times": {"this_property": ["Our DFT code, r²SCAN single point, 10 runs: from 13 s (12 atoms, 72 k-points) to 37 s (73 atoms, 1 k-point, spin-polarised, charged cell) on 4 vCPUs (Intel Xeon), summing to 3.5 min.", "Our DFT code, HSE06 single point with band energies (12 atoms, 90 k-points, bands at 4 k-points): 68 s on 16 vCPUs (AMD EPYC).", "Our DFT code, r²SCAN single point with band energies, 2 runs (12 atoms, 162 k-points): 10 s (bands at 4 k-points) and 33 s (bands at 16 k-points) on 4 vCPUs.", "Our DFT code, r²SCAN DFPT Γ-point phonons, permittivity and Born charges with their ground state (12 atoms, 5×5×5 k-mesh, further k-points of its own for the field's response): 3.0 min on 4 vCPUs (Intel Xeon Platinum 8488C).", "pydefect, finite-size charge corrections, 50 runs: 2 to 7 s each on 4 vCPUs, summing to 2.3 min.", "Its runs, timed or not, include those on the perfect crystal, and any on an element, but not those behind its hull of competing phases."]}}